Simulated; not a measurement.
{"formula": "Ag2Te", "space_group": "Pmmn", "property": "plasma frequency and Fermi velocity", "method": {"name": "r²SCAN", "program": "The DFT code and BoltzTraP2 26.3.1", "known_error": "In our tests on 28 metals, its plasma frequencies missed the measured ones by 13% in the median and were mostly too high, most of all in the magnets Fe and FeSn, at 1.7 and 2.6 times the measured."}, "notes": ["The remaining notes are on the crystal's structure and ground state.", "The ground state's two gaps alone don't show whether spin–orbit coupling has inverted the bands.", "r²SCAN puts Cu's and Ag's filled d levels too high, so such a compound's gap is typically 0.6 to 1.1 eV too narrow, and can close."], "caution": "Some of these results are doubtful; see the notes after them.", "values": {"plasma_frequency_eV": null, "rms_fermi_velocity_1e5_m_per_s": null, "resistivity_times_mean_free_path_1e-16_ohm_m2": null}, "structure": {"origin_choice": 2, "cell": {"a": 4.823, "b": 6.14, "c": 4.949}, "sites": [["Ag", "4e", 0.25, 0.5107, 0.1603], ["Te", "2a", 0.25, 0.25, 0.678]], "relaxed_in": "r²SCAN", "starting_structure": "a calculated one from the Alexandria database"}, "ground_state": {"method": "r²SCAN", "program": "dft", "energy_above_hull_meV_per_atom": 15, "magnetic_order": "none"}, "notes_on_the_results": {"notes": ["The sums over the Fermi surface are at 300 K, without spin–orbit coupling. The plasma frequency is Drude's, unscreened. All electrons are taken to have one mean free path λ, which isn't calculated. Correlations that make electrons heavier are left out. The figures below failed a check, so they are only a guide, and aren't given as values.", "The plasma frequency is 0.39 eV along a, 0.31 along b and 0.16 along c, with a root mean square of 0.30. The root-mean-square velocity is 3.88 × 10⁵ m/s. On their own k-mesh, these sums have 0.006 states per eV and atom at the Fermi level.", "The resistivity times λ is 1600 × 10⁻¹⁶ Ω m² along a, 2200 along b and 7700 along c, with a harmonic mean of 2500. A product of over 999 isn't given as a value, since it is only rough, and the k-mesh's noise can make it far too low.", "With under 0.02 states per eV and atom at the Fermi level the sums are unsure, since the k-meshes may miss or misjudge such small pockets of carriers. The valence and conduction bands overlap by next to nothing, if at all, so the number of carriers depends strongly on the temperature.", "These figures aren't quite converged: between the two densest k-meshes that were used, the lowest, the middle and the highest plasma frequency differ by 0.01, 0.01 and 0.03 eV, and their root mean square by 5%.", "A plasma frequency under 0.2 eV may be mostly the k-mesh's noise.", "These figures fail our check of the slopes at some points, where the interpolated ones are about 6% too shallow.", "The remaining notes are on the crystal's structure and ground state.", "The crystal lies 15 meV per atom above another structure of this formula, one from our own calculations in space group P2_1/c.", "Another structure of this formula, a measured one (COD 2001429) in space group P2_1/c, lies 6 meV per atom below the crystal."]}, "run_times": {"this_property": ["r²SCAN single point with band energies (6 atoms, 300 k-points, bands at 96 k-points): 30 s on 4 vCPUs (Intel Xeon).", "r²SCAN single point with band energies, 21 runs (6 atoms, 300 k-points): from 5 s (bands at 320 k-points) to 41 s (bands at 1,277 k-points) on 16 vCPUs, summing to 6.4 min.", "BoltzTraP2, band interpolation and Boltzmann transport, 4 runs (6 atoms, 3 bands): from 2 s (240 irreducible k-points) to 14 s (1,600 irreducible k-points) on 4 vCPUs (AMD EPYC), summing to 22 s.", "BoltzTraP2, band interpolation and Boltzmann transport, 2 runs (6 atoms): 63 s (3 bands, 4,158 irreducible k-points) and 7.6 min (4 bands, 11,495 irreducible k-points) on 32 vCPUs.", "Together these used 6.4 vCPU-hours."]}}